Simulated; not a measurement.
{"material": "Pbcn W₂C(010) on Pmmn Cu₃Al(100)", "family": "joints between two conductors", "design": {"substrate": "Cu3Al", "film": "W2C", "fit": 1}, "method": "One abrupt interface between two stoichiometric slabs in vacuum, at 0 K, with the film strained to the substrate. Indices are on the axes of each space group's standard setting. Each crystal was relaxed beforehand in r²SCAN+rVV10 in VASP. The learned potential PET-MAD ranked its faces and endings, and with D3 chose the arrangement, and but for magnetic metals and some other magnets set the film's thinning and inner displacements and each slab's far face, which DFT holds as they are. r²SCAN+rVV10 in our DFT code (PAW, 480 eV, dipole correction) relaxed up to 6 Å on each side of the interface, and the same atoms of each slab alone, for up to three pairs of endings. The values are those of the pair with the highest work of separation less the cost of its two cuts, which is the potential's less what the bare slabs gain in DFT.", "check_against_measurements": {"summary": "The works were compared with published values for 30 pairs. The 6 pairs of solid elements, whose values rest on estimated surface energies, were 0.27 J/m² off (root mean square), but the 24 of a metal on a carbide, nitride or boride, mostly measured as liquid drops and then raised by 28% (the median by which the solid metals' calculated surface energies exceed their liquids' measured surface tensions), were 1.3 J/m² too high on average, and their differences hardly beat predicting none (1.15 against 1.26 J/m²). The work functions of 41 faces, nearly all of elements, were 0.31 eV off, and 0.11 eV too low on average. Works between other compounds, and the distance, are unchecked. About a fifth of the library was added after this comparison: most of its magnets, ordered alloys and semimetals, every crystal of over 24 atoms, and those with Pr, Nd or a noble gas.", "properties": {"work of separation": {"bar": "missed, with an error in a change of 1.18 J/m², against a bar of 0.45 and 1.44 for predicting no change", "least_change_taken_as_resolved": "1.45 J/m²"}, "contact potential": {"bar": "missed, with an error in a change of 0.41 eV, against a bar of 0.30 and 0.82 for predicting no change", "least_change_taken_as_resolved": "0.45 eV"}}}, "warnings": ["Nothing tests how far the two crystals would react in time, or whether this interface could be grown. Other faces, endings or oxygen contents can give very different values."], "substrate": {"formula": "Cu3Al", "space_group": "Pmmn", "lattice_lengths_A": [4.175, 5.096, 4.498], "face": "(100)", "cells_in_the_ending": 1, "outer_planes_before_relaxing": "Cu₃Al, Cu₃Al at 2.1 Å", "on_the_relaxed_bare_face": "each element's outermost atom lies at a depth of 0.0 Å for Al and 0.1 Å for Cu", "bare_work_function_eV": 4.93}, "film": {"formula": "W2C", "space_group": "Pbcn", "lattice_lengths_A": [4.705, 6.063, 5.194], "face": "(010)", "cells_in_the_ending": 1, "outer_planes_before_relaxing": "W₂C, W₂C at 1.6 Å", "on_the_relaxed_bare_face": "each element's outermost atom lies at a depth of 0.0 Å for C and 0.3 Å for W", "note": "The lattice lengths are the unstrained crystal's, and the bare levels the strained film's.", "bare_work_function_eV": 4.8}, "fit": "1 cell of W₂C(010) on 1 of Cu₃Al(100), with [100] along [001], in 22.9 Å² and 48 atoms; the film is strained by −1.9% and −4.4% in the plane and +3.4% along its normal", "values": {"work_of_separation_J_per_m2": 4.06, "shortest_distance_across_A": 2.04, "contact_potential_eV": -0.13}, "standard_errors": {}, "definitions": {"work_of_separation_J_per_m2": "The energy to part the interface into two relaxed slabs, with the film still strained.", "shortest_distance_across_A": "The shortest distance between an atom of the substrate and one of the film.", "contact_potential_eV": "The film's work function less the substrate's, on the bare faces that join."}, "search": ["the learned potential PET-MAD, with D3's dispersion, relaxed 32 placings of 2 pairs of endings, and has a work of separation of 4.22 J/m² for this one", "Cu₃Al ends, before relaxing and in one cell of its face, in Cu₃Al, Cu₃Al at 2.1 Å", "W₂C ends, before relaxing and in one cell of its face, in W₂C, W₂C at 1.6 Å"], "other_endings": ["in the same DFT with W₂C ending in W₂C, W₂C at 1.5 Å, which ranks 0.21 J/m² behind: contact potential −0.36 eV and work of separation 3.94 J/m², with a bare work function of 4.56 eV for W₂C and C–Al nearest across (its joined cell's furthest atom, of W, moved 0.14 Å)"], "bonding": "shortest distance across 2.04 Å (C–Al, the film's atom first); contacts within 1.17 times their covalent radii and 0.7 Å of both atoms' shortest: C–Al 4.4 per nm² at 2.04 Å, W–Cu 21.8 per nm² at 2.59–3.26 Å", "structure": {"cell_A": [[4.498, 0.0, 0.0], [0.0, 5.096, 0.0], [0.0, 0.0, 38.4]], "symbols": "Cu Cu Cu Al Cu Cu Cu Al Cu Cu Cu Al Cu Cu Cu Al Cu Cu Cu Al Cu Cu Cu Al C W W W W C C W W W W C C W W W W C C W W W W C", "substrate_atoms": 24, "positions_from_the_learned_potential_A": [[3.75, 5.09, 7.41], [1.5, 3.82, 7.41], [1.51, 1.27, 7.41], [3.76, 2.55, 7.32], [0.72, 2.55, 9.49], [2.98, 3.81, 9.48], [2.98, 1.28, 9.49], [0.73, 5.1, 9.48], [3.75, 5.1, 11.55], [1.5, 3.82, 11.56], [1.5, 1.27, 11.56], [3.74, 2.55, 11.56], [0.74, 2.55, 13.62], [2.97, 3.83, 13.63], [2.98, 1.27, 13.63], [0.73, 0.0, 13.63], [3.76, 5.09, 15.75], [1.5, 3.84, 15.7], [1.5, 1.27, 15.7], [3.73, 2.55, 15.66], [0.72, 2.56, 17.69], [3.01, 3.81, 17.78], [2.94, 1.33, 17.77], [0.74, 0.02, 17.9], [0.73, 2.57, 31.08], [4.25, 4.26, 30.77], [1.71, 0.88, 30.77], [4.14, 1.72, 29.35], [1.82, 3.42, 29.35], [2.98, 0.02, 29.34], [2.98, 2.57, 27.8], [1.83, 0.87, 27.78], [4.13, 4.27, 27.78], [1.88, 3.41, 26.22], [4.07, 1.73, 26.22], [0.73, 0.02, 26.2], [0.73, 2.57, 24.68], [4.08, 4.27, 24.66], [1.88, 0.87, 24.66], [4.13, 1.73, 23.08], [1.83, 3.41, 23.08], [2.98, 0.02, 23.1], [2.98, 2.57, 21.49], [1.82, 0.86, 21.58], [4.13, 4.27, 21.58], [1.74, 3.4, 20.02], [4.21, 1.73, 20.01], [0.73, 0.02, 19.96]], "relaxed_positions_A": [[3.75, 5.09, 7.41], [1.5, 3.82, 7.41], [1.51, 1.27, 7.41], [3.76, 2.55, 7.32], [0.72, 2.55, 9.49], [2.98, 3.81, 9.48], [2.98, 1.28, 9.49], [0.73, 5.1, 9.48], [3.75, 5.1, 11.55], [1.5, 3.82, 11.56], [1.5, 1.27, 11.56], [3.74, 2.55, 11.56], [0.74, 2.55, 13.63], [2.97, 3.82, 13.64], [2.98, 1.27, 13.64], [0.72, -0.0, 13.64], [3.76, 5.1, 15.75], [1.51, 3.85, 15.73], [1.51, 1.27, 15.72], [3.75, 2.56, 15.68], [0.74, 2.56, 17.73], [3.03, 3.82, 17.82], [2.96, 1.32, 17.81], [0.75, 0.02, 17.92], [0.73, 2.57, 31.1], [4.25, 4.25, 30.79], [1.71, 0.88, 30.79], [4.14, 1.72, 29.36], [1.83, 3.42, 29.36], [2.98, 0.02, 29.36], [2.98, 2.57, 27.82], [1.83, 0.87, 27.8], [4.13, 4.27, 27.8], [1.89, 3.41, 26.24], [4.08, 1.72, 26.24], [0.73, 0.02, 26.22], [0.73, 2.57, 24.69], [4.08, 4.26, 24.69], [1.88, 0.88, 24.69], [4.14, 1.72, 23.09], [1.82, 3.41, 23.09], [2.98, 0.02, 23.12], [2.98, 2.57, 21.5], [1.83, 0.87, 21.6], [4.13, 4.26, 21.6], [1.74, 3.41, 20.03], [4.22, 1.73, 20.03], [0.74, 0.02, 19.96]], "largest_force_eV_per_A": 0.013}, "run_times": ["structure search with the learned potential PET-MAD and D3 (48 atoms): 151 s on 16 vCPUs (AMD EPYC).", "r²SCAN+rVV10 relaxation of a slab in our DFT code, 5 runs (24 to 48 atoms): 34 to 185 s each on 16 vCPUs (AMD EPYC, Intel Xeon).", "r²SCAN+rVV10 single point of a slab in our DFT code, 5 runs (24 to 48 atoms): 30 to 267 s each on 16 vCPUs (AMD EPYC, Intel Xeon)."]}